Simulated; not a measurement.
{"formula": "Mn5Rh6As", "space_group": "Immm", "property": "orbital make-up of the electronic states", "method": {"name": "r²SCAN, with Löwdin's projections of the states", "program": "our DFT code", "known_error": "In our tests on 61 crystals, our DFT code and VASP agreed within 0.05 eV on a centre and 1 point on a share nine times in ten, but another choice of orbitals often changes a share by 10 to 60% of itself, and typically moves a centre by 0.1 eV, or by 0.3 for an early metal's d and 0.7 for a metal's p."}, "notes": ["Our DFT code projects the states on free atoms' orbitals, made orthogonal by Löwdin's method, and our own script averages over energy, so counts and shares are approximate.", "A shell's centre is the mean energy of the middle 80% of its filled states, over all its element's atoms, and its marks are the means around their 10% and 90% points. Its count includes its share of the bonds, so a formally empty shell has one too.", "Energies are from the Fermi level, and states are counted down to −12 eV, or −17 for As 4s and As 4p. A shell may have gaps between its marks, so its centre is a mean and needn't be a level. Weight in a distant band can pull a mark far out, and the centre too.", "Densities of states are of both spins, and are converged to about 5%, except beside narrow peaks and in dips. Those at the Fermi level are averaged over about 0.1 eV, so beside a steep edge they take in its tail.", "The rest of the states lies in shells that aren't named, such as most elements' outer s, or in no orbital, as between the atoms. Most metals' empty p shells aren't projected on, so their neighbours' counts and shares take in part of that weight.", "The remaining notes are on the crystal's structure and ground state.", "r²SCAN can give a metal moments that are too large, or that the real one lacks, and can choose the wrong order.", "r²SCAN's large moments on Mn made several metals' volumes over 5% too large in our tests."], "values": {"filled_shells": {"Mn 3d": {"electrons_per_atom": 5.5, "centre_eV": -2.61, "lower_mark_eV": -4.5, "upper_mark_eV": -0.8}, "Rh 4d": {"electrons_per_atom": 8.4, "centre_eV": -2.6, "lower_mark_eV": -4.7, "upper_mark_eV": -0.8}, "As 4s": {"electrons_per_atom": 1.6, "centre_eV": -12.41, "lower_mark_eV": -12.9, "upper_mark_eV": -6.1}, "As 4p": {"electrons_per_atom": 3.5, "centre_eV": -5.19, "lower_mark_eV": -6.7, "upper_mark_eV": -1.5}}, "states_at_the_fermi_level_per_eV_per_atom": 0.51, "mean_states_per_eV_per_atom_in_ranges_from_the_fermi_level": {"−1.5 to 0 eV": 1.19, "−0.3 to 0 eV": 0.72, "0 to 0.3 eV": 0.3, "0 to 1.5 eV": 0.38}, "shares_at_the_fermi_level_percent": {"Rh 4d": 49, "Mn 3d": 38, "As 4p": 2, "the rest": 11}, "states_at_the_fermi_level_per_eV_per_atom_of_its_element": {"Mn 3d": 0.47, "Rh 4d": 0.49, "As 4s": 0.027, "As 4p": 0.11}}, "structure": {"cell": {"a": 4.29, "b": 6.059, "c": 12.872}, "sites": [["Mn", "2a", 0, 0, 0], ["Mn", "4i", 0, 0, 0.3265], ["Mn", "4j", 0.5, 0, 0.1657], ["Rh", "4h", 0, 0.2402, 0.5], ["Rh", "8l", 0, 0.2552, 0.1632], ["As", "2d", 0.5, 0, 0.5]], "relaxed_in": "r²SCAN", "starting_structure": "a calculated one from the Alexandria database"}, "ground_state": {"method": "r²SCAN", "program": "our DFT code", "energy_above_hull_meV_per_atom": 0, "magnetic_order": "ferromagnetic"}, "notes_on_the_results": {"notes": ["Within 1.5 eV of the Fermi level the density of states, per eV and atom and averaged over about 0.1 eV, is highest (2.17) at −1.45 eV. Within 1.5 eV of the Fermi level it is lowest (0.16) at +0.40 eV."]}, "run_times": {"this_property": ["Our DFT code, r²SCAN single point with density of states (12 atoms, 9×9×9 k-mesh, 16×16×16 k-mesh for the density of states, spin-polarised): 79 s on 16 vCPUs (AMD EPYC)."]}}